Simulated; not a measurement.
{"formula": "CaPo", "space_group": "Fm-3m", "property": "phonon spectrum", "method": {"name": "harmonic phonons by finite displacements in r²SCAN+rVV10", "program": "The DFT code for the forces and phonopy 4.13 for the interpolation, with our own scripts for the force constants and sums", "known_error": "In our tests of r²SCAN on insulators without moments, the highest optical frequency at Γ, without any longitudinal shift, was typically 1.3% from the measured one (91 crystals) and the entropy at 298 K 1.2% (62), with nine in ten within about 6 and 4%, but one soft polar mode was 30% too low."}, "notes": ["The force constants are from frozen waves at 11 distinct wavevectors, on a superlattice that is at least 22 Å across.", "The LO–TO splitting is from Born charges and ε∞ found by perturbation theory with r²SCAN.", "The optical frequencies at Γ are without the shift of the longitudinal modes.", "The sums over the modes are given whether or not the crystal survives to each temperature, and leave out anharmonicity and thermal expansion.", "An instability between the calculated wavevectors could be missed, as could a weak one to a uniform strain.", "The Debye temperature is that of a Debye spectrum with the same mean frequency, and can lie far from the usual one, which rests on the sound waves.", "The dispersion's lines are in the reciprocal axes of the conventional cell, and run from Γ up to the wave that doubles the primitive cell. A point with * is interpolated, which is least sure for the lowest branches, and can make a real mode imaginary. At ζ = 0 the longitudinal modes have their shift for that direction.", "The vibrations are calculated without spin–orbit coupling, which can shift them with such heavy atoms.", "The remaining notes are on the crystal's structure and ground state.", "Nearly all the compounds of Po from which the hull is built are copies of like elements' compounds, so a missing competing phase is likelier than usual.", "Without spin–orbit coupling, the gap in r²SCAN+rVV10 of a compound of Pb, Bi or Po can be far wider than the real one, as it is in PbTe and Bi₂Te₃.", "With spin–orbit coupling a gap in r²SCAN+rVV10 is usually too narrow, so it needn't be nearer the real one than the gap without."], "structure": {"cell": {"a": 6.502}, "sites": [["Ca", "4a", 0, 0, 0], ["Po", "4b", 0.5, 0.5, 0.5]], "relaxed_in": "r²SCAN+rVV10", "starting_structure": "a calculated one from the Materials Cloud three-dimensional crystals database, as copied in the data set Massive Atomic Diversity"}, "values": {"has_imaginary_modes": false, "highest_frequency_cm-1": 213, "optical_frequencies_at_gamma_cm-1": [149, 149, 149], "highest_longitudinal_frequency_at_gamma_cm-1": 199, "frequencies_at_zone_boundary_cm-1": {"X": [42, 42, 58, 153, 153, 158], "L": [67, 67, 85, 137, 137, 213]}, "dispersion_cm-1": {"(ζ, 0, 0)": {"ζ = 0": [0, 0, 0, 149, 149, 199], "ζ = 1/4*": [20, 20, 46, 150, 150, 192], "ζ = 1/2": [34, 34, 77, 152, 152, 166], "ζ = 3/4*": [40, 40, 73, 153, 153, 155], "ζ = 1": [42, 42, 58, 153, 153, 158]}, "(ζ, ζ, 0)": {"ζ = 0": [0, 0, 0, 149, 149, 199], "ζ = 1/4": [29, 42, 55, 143, 151, 196], "ζ = 1/2": [48, 68, 81, 135, 155, 185], "ζ = 3/4": [56, 57, 68, 145, 158, 167], "ζ = 1": [42, 42, 58, 153, 153, 158]}, "(ζ, ζ, ζ)": {"ζ = 0": [0, 0, 0, 149, 149, 199], "ζ = 1/8*": [24, 24, 34, 148, 148, 200], "ζ = 1/4*": [46, 46, 62, 144, 144, 203], "ζ = 3/8*": [61, 61, 80, 140, 140, 210], "ζ = 1/2": [67, 67, 85, 137, 137, 213]}}, "density_of_states": {"bin_width_cm-1": 20, "percent_of_modes": [0, 4, 20, 24, 2, 0, 5, 29, 7, 7, 2]}, "mean_frequency_cm-1": 109, "mean_frequency_by_element_cm-1": {"Ca": 151, "Po": 68}, "debye_temperature_of_the_mean_frequency_K": 210, "widest_gap_cm-1": 50, "branch_groups": [{"branches": 3, "range_cm-1": [0, 85], "kinetic_energy_percent": {"Po": 92}}, {"branches": 3, "range_cm-1": [135, 213], "kinetic_energy_percent": {"Ca": 92}}], "zero_point_energy_meV_per_atom": 20.3, "vibrational_free_energy_meV_per_atom": {"50 K": 19, "100 K": 11, "200 K": -18, "298 K": -59, "600 K": -228, "1000 K": -513}, "vibrational_entropy_J_per_K_mol_atoms": {"50 K": 8.4, "100 K": 19.8, "200 K": 35.1, "298 K": 44.6, "600 K": 61.8, "1000 K": 74.5}, "isochoric_heat_capacity_J_per_K_mol_atoms": {"50 K": 12.6, "100 K": 19.9, "200 K": 23.5, "298 K": 24.3, "600 K": 24.8, "1000 K": 24.9}, "isochoric_specific_heat_at_298_K_J_per_g_K": 0.195, "mean_on_site_force_constant_N_per_m": {"Ca": 56, "Po": 67}, "rms_displacement_along_one_axis_at_298_K_Å": {"Ca": 0.118, "Po": 0.107}, "rms_displacement_along_one_axis_at_0_K_Å": {"Ca": 0.056, "Po": 0.037}}, "ground_state": {"method": "r²SCAN+rVV10", "program": "dft", "energy_above_hull_meV_per_atom": 0, "magnetic_order": "none"}, "notes_on_the_results": {"notes": ["The zone's boundary is listed only where a wave doubles the cell. The softest mode there has 86% of its kinetic energy on Po and 14% on Ca, and moves the atoms mostly across the wavevector."]}, "run_times": {"this_property": ["r²SCAN+rVV10 single point, 6 runs: from 6 s (2 atoms, 8×8×8 k-mesh) to 1.9 min (4 atoms, 256 k-points) on 4 vCPUs (AMD EPYC), summing to 5.8 min.", "r²SCAN+rVV10 single point, 11 runs: from 53 s (8 atoms, 128 k-points) to 2.4 min (16 atoms, 64 k-points) on 16 vCPUs (AMD EPYC), summing to 18 min.", "r²SCAN DFPT permittivity and Born charges with their ground state (2 atoms, 6×6×6 k-mesh, 6×6×6 k-mesh for the field's response in a reduced basis, 10×10×10 k-mesh for the sum of the electric susceptibility): 32 s on 4 vCPUs (AMD EPYC).", "phonopy, phonon spectrum and thermal properties from given force constants (2 atoms): 2 s on 4 vCPUs (AMD EPYC).", "phonopy, phonon density of states from given force constants (2 atoms): 3 s on 4 vCPUs (AMD EPYC).", "phonopy, phonon dispersion from given force constants (2 atoms): 2 s on 4 vCPUs (AMD EPYC).", "Together these used 5.3 vCPU-hours."]}}